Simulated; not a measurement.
{"formula": "HfAs2O7", "space_group": "P2_1/c", "property": "doping limits", "method": {"name": "r²SCAN supercells of the charged native defects, at one k-point, corrected for their size, and set against HSE06's band edges", "program": "VASP 6.6.1, with our DFT code for the band edges and the permittivity, and pydefect 0.10.1 for the correction", "known_error": "Where two crystals' limits differed by 0.75 eV or more, the one with the lower value had reached the higher measured carrier density in 26 of 26 p-type pairs, mostly against three oxides, and 36 of 47 n-type ones, and in wide gaps the limits can be too hopeful by 0.7 eV or more."}, "notes": ["The limits are from vacancies of Hf, As and O; the vacancy of a whole As₂O₇ ion; interstitial Hf, As and O; the antisites O on Hf, O on As, Hf on O, As on O, As on Hf and Hf on As. Of the sites of O, only three were calculated. Net charges are in brackets, with any spin. With its electrons paired, each is taken at its usual charges, or, if it has none, at growing charges of both signs, up to one that is too great for it, and beyond 4 only as far as its ions' full charges lead. Unpaired electrons are tried where one of those states has a level for them. A listed state needn't be the defect's stable one anywhere in the gap, and at a high charge may include carriers that the host traps beside it. No molecular ion was calculated as an interstitial. The supercell has 80 atoms, and its images lie 10.2 Å apart. There, at one mean-value k-point, away from Γ, VASP relaxed 144 defect structures with PBEsol, and then, with r²SCAN, each defect's best at each charge that it held. A relaxation stops, often at its first step in the second functional, once it is predicted to gain under 4 meV more in the first or 8 meV in the second, and that gain is counted. One that runs out of steps may have up to 50 meV left. The size correction (after Kumagai and Oba) uses a static permittivity of 8.0 to 8.5 by axis.", "A limit is the Fermi level at which the first of these native defects costs nothing, and says nothing of whether a dopant dissolves or is shallow.", "The remaining notes are on the crystal's structure and ground state.", "The gap in r²SCAN is typically 20 to 30% too narrow, by our tests."], "structure": {"cell": {"a": 5.423, "b": 13.27, "c": 10.186, "beta": 121.48}, "sites": [["Hf", "4e", 0.1314, 0.1531, 0.345], ["As", "4e", 0.2828, 0.6865, 0.5653], ["As", "4e", 0.3901, 0.0204, 0.69], ["O", "4e", 0.0191, 0.6768, 0.3828], ["O", "4e", 0.1395, 0.5282, 0.2186], ["O", "4e", 0.1822, 0.7457, 0.1666], ["O", "4e", 0.2676, 0.1197, 0.5729], ["O", "4e", 0.3294, 0.5623, 0.6314], ["O", "4e", 0.4036, 0.2233, 0.9112], ["O", "4e", 0.4621, 0.0665, 0.3649]], "relaxed_in": "r²SCAN", "starting_structure": "a guess, made by putting other elements into another crystal's structure, and relaxing or resizing it with learned potentials"}, "values": {"host_band_gap_eV": 6.24, "p_type_limit_above_valence_band_eV": null, "n_type_limit_below_conduction_band_eV": null, "growth_for_these_limits": "the best for each doping"}, "ground_state": {"method": "r²SCAN", "program": "our DFT code", "energy_above_hull_meV_per_atom": 0, "magnetic_order": "none"}, "notes_on_the_results": {"notes": ["Aligned by the mean electrostatic potential, HSE06's valence-band top lies 0.82 eV below r²SCAN's, and its conduction-band bottom 0.47 eV above r²SCAN's, whose gap is 4.95 eV with the supercell's settings. These values leave out spin–orbit coupling, which hardly changes the ground state's gap. HSE06 can make a gap this wide too narrow, and both limits too hopeful. In our tests the limits were up to 0.7 eV too hopeful in main-group oxides and nitrides, and the gaps fell shortest in salts, while those of titanates and a tantalate were about right. The chemical potentials are bounded by the crystal's competing phases, calculated in our DFT code with r²SCAN at 0 K, and by O₂ at 1000 K and 1 bar, with free energies from CODATA and the NIST-JANAF tables. Any lower form of its own formula is ignored.", "p-type limit: not settled, since the whole cell rearranged around one form of Hf on O (4+) and one form of Hf on O (6+), which might pin first. The structures that did settle put it at 1.57 eV or more, counted from the valence-band top into the gap. With the Fermi level at that value, interstitial As (3+) costs nothing. This is with chemical potentials, counted from the elements at 0 K, of −9.43 eV for Hf, −1.82 eV for As and −1.10 eV for O, in equilibrium with O₂ gas at 1000 K and 1 bar and solid Hf₂O(AsO₄)₂ (structure by analogy). The limit depends on how stable solid Hf₂O(AsO₄)₂ really is, for which only a predicted structure was used.", "In that growth, with the Fermi level at the valence-band top, the formation energies, in the order in which the donors would pin it, are −4.72 eV for interstitial As (3+), −5.94 eV for interstitial Hf (4+), −2.76 eV for the O vacancy (2+), −5.37 eV for the As₂O₇ vacancy (4+), −6.67 eV for As on O (5+), −3.93 eV for As on O (3+), −4.61 eV for As on O (4+, spin 1/2), −4.46 eV for Hf on O (4+), −2.97 eV for interstitial Hf (3+, spin 1/2), −1.78 eV for interstitial As (2+, spin 1/2), −2.44 eV for Hf on O (3+, spin 1/2), −3.98 eV for Hf on O (5+, spin 1/2), −0.66 eV for As on Hf (+), −3.62 eV for Hf on O (6+), −0.97 eV for Hf on O (2+), −0.65 eV for As on O (2+, spin 1/2), −0.20 eV for the O vacancy (+, spin 1/2), 5.39 eV for O on As (3+, spin 1), 2.35 eV for As on O (+), 7.19 eV for O on Hf (3+, spin 1/2), 2.79 eV for Hf on O (+, spin 1/2), 6.17 eV for O on As (2+, spin 3/2), 8.83 eV for O on Hf (2+), 7.35 eV for O on As (+, spin 1) and 9.30 eV for O on Hf (+, spin 1/2). Where a defect costs more at a greater charge, by these energies it never takes that charge with the Fermi level in the gap. For a lower form of O on As (2+, spin 3/2) there is only a rough estimate from PBEsol, by which it would pin the Fermi level later. Interstitial As (3+) has 3 O at 1.87 to 1.99 Å.", "n-type limit: not settled, since a calculation gave no energy for interstitial O (2−) and the whole cell rearranged around O on As (7−), which might pin first. The structures that did settle put it at 0.88 eV or more, counted from the conduction-band bottom into the gap. With the Fermi level at that value, the As vacancy (5−) costs nothing. This is with chemical potentials, counted from the elements at 0 K, of −8.82 eV for Hf, −1.05 eV for As and −1.41 eV for O, in equilibrium with solid Hf₂O(AsO₄)₂ (structure by analogy) and solid As₂O₃ from the Materials Project. The limit depends on how stable solid Hf₂O(AsO₄)₂ really is, for which only a predicted structure was used.", "In that growth, with the Fermi level at the conduction-band bottom, the formation energies, in the order in which the acceptors would pin it, are −4.38 eV for the As vacancy (5−), −0.73 eV for Hf on As (−), −2.56 eV for the As vacancy (4−, spin 1/2), −2.49 eV for the Hf vacancy (4−), −0.44 eV for As on Hf (−), −0.84 eV for As on O (4−, spin 1/2), −0.72 eV for O on Hf (5−, spin 1/2), −0.36 eV for O on Hf (4−, spin 1), −0.14 eV for As on O (3−), 0.29 eV for the Hf vacancy (3−, spin 1/2), 0.73 eV for O on As (5−), 1.05 eV for O on As (3−), 1.89 eV for O on As (4−, spin 1/2), 2.24 eV for O on Hf (3−, spin 1/2), 1.68 eV for As on O (2−, spin 1/2), 3.05 eV for O on As (2−, spin 1/2), 4.65 eV for O on Hf (2−), 2.53 eV for As on O (−), 7.32 eV for O on As (−) and 8.04 eV for O on Hf (−, spin 1/2). Where a defect costs more at a greater charge, by these energies it never takes that charge with the Fermi level in the gap. For O on Hf (6−), O on Hf (7−), a lower form of O on As (5−), Hf on O (2−) and Hf on O (4−) there is only a rough estimate from PBEsol, by which each would pin the Fermi level later. Around the As vacancy (5−), one O atom nearby moves 1.3 Å, and then has 1 As at 1.80 Å and 1 Hf at 1.97 Å, while 2 other O atoms move 0.7 to 1.2 Å.", "Interstitial As (5+), interstitial As (4+), O on Hf (4+), O on As (4+), As on O (7+) and As on O (6+) are left out, since each doesn't hold that charge here, and takes electrons from the valence band or from distant atoms. Whether a defect holds a charge was tested only in PBEsol or r²SCAN, so a state that is left out might be held with the Fermi level between r²SCAN's band edge and HSE06's. One of the runs for O on Hf (6−) gave no usable energy, so a cheaper form may have been missed."]}, "run_times": {"this_property": ["Our DFT code, r²SCAN single point (40 atoms, 24 k-points): 13 s on 16 vCPUs (AMD EPYC).", "Our DFT code, HSE06 single point (40 atoms, 12 k-points): 2.5 min on 32 vCPUs (AMD EPYC).", "Our DFT code, r²SCAN single point with band energies (40 atoms, 40 k-points, bands at 4 k-points): 18 s on 16 vCPUs (AMD EPYC).", "Our DFT code, r²SCAN DFPT Γ-point phonons, permittivity and Born charges with their ground state (40 atoms, 24 k-points, further k-points of its own for the field's response): 3.9 min on 16 vCPUs (AMD EPYC).", "pydefect, finite-size charge corrections, 191 runs: 1 to 5 s each on 4 vCPUs, summing to 7.5 min.", "Its runs, timed or not, include those on the perfect crystal, and any on an element, but not those behind its hull of competing phases."]}}